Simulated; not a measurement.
{"material": "amorphous Si₂N₂O", "defect": "F in place of O", "method": "These results are calculated by density functional theory, in the hybrid HSE06 unless a key names another functional. The film is modelled by 6 periodic cells, with no surface, which were chosen from 32 for a low energy, a wide gap and few dangling bonds. First the learned potential PET-MAD-S 1.6 quenched 1 from the melt at about 60 K/ps, with springs to keep hot anions from pairing; learned NEP potentials quenched 5 from the melt at about 4 K/ps and a chosen density, with springs against gas molecules, and the learned PET-MAD-S 1.6 annealed those. r²SCAN then aged each by keeping whichever of over 100 local disturbances lowered it, and r²SCAN+rVV10 relaxed it to zero stress. Plain r²SCAN then relaxed its atoms once more. Each site is a random O atom of a cell. The film only relaxes about the defect, and isn't melted or annealed with it, so an impurity that was there during growth may be bonded otherwise. Our plane-wave PAW DFT code relaxed each charge at fixed volume and spin, first in r²SCAN (500 eV) from distorted starts and from the neighbouring charges' structures, and then in HSE06 (450 eV) from the best of those, at the k-point (¼, ¼, ¼), with Γ too for the band edges. Spin–orbit coupling and zero-point motion are left out. Charged cells have Kumagai and Oba's correction, and vertical levels that of Gake et al., both in our own code, with the film's dielectric constants from perturbation theory in r²SCAN, at Γ in one to three of its cells. A carrier that is trapped away from the defect gets a point charge of its own, even in a neutral cell. With a distant carrier the correction is rough, and can be off by more than the error stated below.", "known_error": "In our tests, mostly on vacancies, H and main-group guests in oxides and nitrides, a site's thermodynamic level in HSE06 moved by 0.05 eV in VASP at the same structures (root mean square), by 0.2 in a cell four times as large, and by 0.2 with 60% more starts, which moved a mean of six sites by 0.1. Most hardly moved, and a few by 1 eV or more. Those starts moved HSE06's vertical levels by 0.4 eV, and formation energies in both HSE06 and r²SCAN by 0.2, apart from two sites in Si₃N₄. Where we compared them, HSE06's gaps of such cells lay from about 1.5 eV under measured ones (SiO₂ and AlN) to about 1 over (Nb₂O₅), so whether a level near an edge is in a real film's gap isn't settled.", "check_against_measurements": "We found no measured level of an identified defect in an amorphous nitride. In HSE06, eleven vertical levels in amorphous oxides were 0.9 eV from measured absorption, photoemission and detrapping energies (root mean square), which misses our bar of 0.6, though an absorption also has the attraction that these leave out. The error in a change was 1.2 eV, against 2.1 for predicting none. HSE06's thermodynamic levels in two silicate glasses failed against redox potentials in melts: under 80% of pairs were in order, and changes were worse than predicting none. A melt compensates each charge and these cells don't, and the errors follow the defect's charge, by about 1 eV for each unit.", "definitions": "A level is the Fermi level at which two relaxed charges are equal in energy, whatever barrier lies between them. A vertical level keeps the atoms of its first charge, and has no attraction between electron and hole. Each method's edges are its own highest filled and lowest empty levels of the same cell with nothing added. They can be tail states, and they and the film's own traps can lie on the miscoordinated atoms that a fast quench leaves. U is the level at which a charge gains an electron less that at which it loses one. It is given only at sites where every carrier is on or beside the defect, so its mean needn't be the difference of the mean levels. A carrier counts as spread if under about half of it lies in a sphere of 15 atoms' volume. So small a cell can't hold a shallow, hydrogen-like state. A state with no unpaired electron is spin-restricted. Each method has its own state of each charge, which is the lowest that it found, except that one with a spread carrier has to be 0.7 eV lower to count, and one with a carrier trapped elsewhere 0.5 eV. Charges that weren't tried can be lower, as the film itself can trap further carriers. A bond is any contact within 0.45 Å of the covalent radii's sum that no third atom bridges at over 80°. But two cations, or two anions, that have two N or O neighbours in common count as bonded only if they share a filled orbital near the gap. Formation energies have the Fermi level at the method's own valence edge, and exchange atoms with F₂ molecules and O₂ molecules. They leave out what the glass itself gained, where undoing the defect shows a gain. An atom's spin or share is that in its Voronoi cell. Where a state lists contacts between the film's cations, two that have an N or O neighbour in common appear only if they share a filled orbital near the gap. A real bond can be missing from that list.", "charges_tried": ["+1", "0", "−1"], "site": "6 of 6", "place_angstrom": [1.61, 8.43, 3.27], "bonds_of_the_O_that_was_there_in_r2scan": "Si at 1.61, Si at 1.70 Å", "the_host_cells_atoms_by_number_of_bonds_in_r2scan": {"N": {"3": 44}, "O": {"2": 20, "3": 2}, "Si": {"4": 42, "5": 2}}, "structure_before_relaxing_made_from_the_r2scan_host": {"lattice_angstrom": [[10.602, 0.083, -0.054], [0.084, 11.062, -0.032], [-0.054, -0.032, 10.816]], "positions_angstrom": {"N1": [1.18, 4.73, 6.43], "N2": [1.58, 5.72, 3.87], "N3": [7.95, 3.45, 2.6], "N4": [6.39, 2.63, 0.89], "N5": [0.71, 10.54, 4.69], "N6": [7.68, 6.04, 6.36], "N7": [5.09, 1.87, 3.32], "N8": [0.5, 0.35, 10.41], "N9": [1.75, 10.67, 7.6], "N10": [3.73, 3.99, 5.15], "N11": [10.57, 3.55, 3.62], "N12": [10.17, 7.51, 6.52], "N13": [0.47, 1.92, 6.33], "N14": [1.13, 6.64, 10.46], "N15": [5.77, 1.3, 9.47], "N16": [9.42, 2.08, 1.14], "N17": [5.32, 9.5, 9.59], "N18": [10.58, 5.58, 1.64], "N19": [3.13, 9.51, 5.32], "N20": [6.38, 7.42, 2.72], "N21": [7.07, 0.59, 7.64], "N22": [2.62, 10.17, 10.61], "N23": [6.09, 7.38, 8.45], "N24": [8.04, 8.15, 4.47], "N25": [5.72, 9.97, 3.44], "N26": [0.22, 8.9, 9.09], "N27": [7.38, 8.5, 0.16], "N28": [8.34, 10.9, 10.56], "N29": [8.08, 9.09, 7.98], "N30": [3.73, 8.57, 7.42], "N31": [8.54, 4.3, 10.58], "N32": [3.04, 10.73, 2.77], "N33": [9.77, 10.49, 6.89], "N34": [2.86, 6.34, 1.61], "N35": [1.71, 4.02, 0.22], "N36": [4.87, 0.29, 1.04], "N37": [4.46, 8.61, 1.33], "N38": [9.27, 6.07, 4.09], "N39": [8.59, 10.11, 2.65], "N40": [3.58, 7.42, 9.87], "N41": [3.68, 2.65, 10.72], "N42": [8.71, 1.93, 9.42], "N43": [9.44, 1.37, 3.97], "N44": [8.12, 6.32, 1.61], "O45": [0.46, 10.69, 2.09], "O46": [4.87, 2.58, 7.28], "O47": [5.35, 7.4, 5.78], "O48": [2.03, 2.79, 8.4], "O49": [5.41, 4.29, 3.02], "O50": [7.57, 10.56, 5.29], "O51": [3.0, 5.02, 9.05], "O52": [4.33, 0.14, 7.2], "O53": [5.16, 5.25, 7.16], "O54": [7.67, 3.92, 7.96], "O55": [6.46, 3.69, 5.6], "O56": [5.51, 6.3, 0.45], "O57": [1.63, 7.01, 8.02], "O58": [2.65, 6.65, 5.86], "O59": [9.03, 3.58, 5.77], "O60": [1.81, 1.58, 1.53], "O61": [2.93, 3.52, 2.62], "O62": [3.9, 7.56, 3.81], "O63": [10.26, 3.92, 8.35], "O64": [10.0, 8.79, 0.72], "O65": [9.3, 6.73, 10.06], "Si66": [0.99, 6.46, 6.71], "Si67": [0.83, 3.27, 7.41], "Si68": [1.46, 5.56, 0.87], "Si69": [4.6, 0.22, 2.77], "Si70": [0.49, 0.11, 6.39], "Si71": [4.19, 3.35, 3.59], "Si72": [10.58, 5.25, 3.33], "Si73": [7.97, 6.9, 3.22], "Si74": [5.02, 3.87, 6.34], "Si75": [5.09, 8.48, 2.91], "Si76": [1.33, 10.3, 9.33], "Si77": [4.08, 7.1, 0.64], "Si78": [2.56, 2.9, 1.18], "Si79": [10.09, 2.6, 5.0], "Si80": [8.82, 3.58, 9.04], "Si81": [7.42, 0.81, 9.34], "Si82": [8.55, 9.61, 0.88], "Si83": [2.66, 3.58, 9.68], "Si84": [7.76, 4.31, 6.38], "Si85": [2.15, 9.88, 3.95], "Si86": [10.47, 7.86, 10.28], "Si87": [4.6, 8.18, 8.77], "Si88": [8.03, 3.11, 0.84], "Si89": [3.24, 10.12, 6.94], "Si90": [9.8, 8.94, 7.67], "Si91": [5.43, 1.14, 7.81], "Si92": [4.38, 9.95, 0.17], "Si93": [2.38, 5.04, 5.22], "Si94": [8.05, 10.49, 6.83], "Si95": [1.72, 11.09, 1.07], "Si96": [9.41, 2.57, 2.75], "Si97": [3.81, 7.97, 5.78], "Si98": [6.9, 8.67, 9.28], "Si99": [6.31, 2.99, 2.57], "Si100": [2.34, 6.48, 9.31], "Si101": [8.84, 7.02, 5.48], "Si102": [10.1, 10.91, 3.35], "Si103": [6.14, 6.57, 6.96], "Si104": [2.43, 7.05, 3.11], "Si105": [5.16, 1.74, 0.12], "Si106": [7.42, 9.69, 3.92], "Si107": [9.22, 5.72, 0.52], "Si108": [6.75, 7.16, 1.07], "Si109": [9.57, 1.02, 10.62], "F110": [1.61, 8.43, 3.27]}}, "gap_in_hse06_ev": 4.62, "gap_in_r2scan_ev": 3.67, "levels": [{"charges": "+1/0", "above_valence_edge_in_hse06_ev": 2.87, "below_conduction_edge_in_hse06_ev": 1.75, "above_valence_edge_in_r2scan_ev": 2.12, "notes_on_hse06": ["Here a carrier lies mainly on the film's atoms beyond the defect's first neighbours at charge 0, in a trap that the film has anyway or that the defect made."]}, {"charges": "0/−1", "above_valence_edge_in_hse06_ev": 3.14, "below_conduction_edge_in_hse06_ev": 1.48, "above_valence_edge_in_r2scan_ev": 2.59, "notes_on_hse06": ["Here a carrier lies mainly on the film's atoms beyond the defect's first neighbours at charge 0 and −1, in a trap that the film has anyway or that the defect made."]}], "states_in_hse06": [{"charge": "+1", "unpaired_electrons": 0, "lowest_of_the_charges_tried_at_fermi_levels": "below 2.87 eV", "formation_energy_in_hse06_ev": -1.3, "formation_energy_in_r2scan_ev": -0.62, "correction_included_in_hse06_ev": 0.24, "bonds_of_the_added_F": "Si at 1.62 Å", "unpaired_electrons_tried_in_either_method": [0], "starts": {"HSE06": 1, "r²SCAN": 7}, "largest_force_ev_per_angstrom": 0.023, "relaxed_positions_of_atoms_that_moved_over_0.15_angstrom": {"N8": [0.4, 0.36, 10.29], "N32": [3.23, 10.93, 3.03], "Si69": [4.75, 0.29, 2.81], "Si85": [2.32, 10.27, 4.16], "Si95": [1.54, 11.16, 0.85], "F110": [1.55, 8.25, 3.08]}}, {"charge": "0", "unpaired_electrons": 1, "carriers": "some trapped elsewhere in the film", "lowest_of_the_charges_tried_at_fermi_levels": "above 2.87 eV and below 3.14 eV", "formation_energy_in_hse06_ev": 1.57, "formation_energy_in_r2scan_ev": 1.5, "bonds_of_the_added_F": "Si at 1.65 Å", "atoms_with_most_spin": [{"atom": "Si66", "spin": 0.56, "from_the_added_atom_angstrom": 4.0, "bonds": "O at 1.59, N at 1.74, N at 1.86 Å"}, {"atom": "N12", "spin": 0.1, "from_the_added_atom_angstrom": 4.4, "bonds": "Si at 1.73, Si at 1.74, Si at 1.76 Å"}], "other_minima": [{"uncorrected_energy_over_this_in_hse06_ev": 0.61, "unpaired_electrons": 1, "carriers": "on or beside the defect"}, {"uncorrected_energy_over_this_in_hse06_ev": 0.61, "unpaired_electrons": 1}], "unpaired_electrons_tried_in_either_method": [1], "starts": {"HSE06": 3, "r²SCAN": 13}, "largest_force_ev_per_angstrom": 0.012, "relaxed_positions_of_atoms_that_moved_over_0.15_angstrom": {"N8": [0.39, 0.36, 10.29], "N12": [9.89, 7.5, 6.72], "N29": [7.99, 9.2, 8.05], "N32": [3.21, 10.87, 3.03], "O47": [5.47, 7.53, 5.82], "O57": [1.59, 6.94, 7.88], "O58": [3.12, 6.45, 5.83], "Si66": [0.74, 6.47, 6.62], "Si85": [2.31, 10.15, 4.14], "Si95": [1.53, 11.16, 0.84], "Si104": [2.55, 6.92, 3.11], "F110": [1.63, 8.29, 3.16]}}, {"charge": "−1", "unpaired_electrons": 0, "carriers": "some trapped elsewhere in the film", "lowest_of_the_charges_tried_at_fermi_levels": "above 3.14 eV", "formation_energy_in_hse06_ev": 4.71, "formation_energy_in_r2scan_ev": 4.09, "correction_included_in_hse06_ev": 0.34, "bonds_of_the_added_F": "Si at 1.62 Å", "shortest_new_or_shortened_unbridged_contacts_between_the_films_cations": ["Si93–Si104 at 2.21 Å"], "trapped_pairs": [{"what": "a pair of electrons", "mainly_on": [{"atom": "Si104", "share": 0.31, "from_the_added_atom_angstrom": 2.9, "bonds": "N at 1.71, O at 1.76, N at 1.78, Si at 2.21 Å"}, {"atom": "Si93", "share": 0.15, "from_the_added_atom_angstrom": 4.1, "bonds": "N at 1.76, N at 1.80, N at 1.82, O at 1.93, Si at 2.21 Å"}, {"atom": "N2", "share": 0.13, "from_the_added_atom_angstrom": 3.0, "bonds": "Si at 1.70, Si at 1.76, Si at 1.78 Å"}, {"atom": "N10", "share": 0.11, "from_the_added_atom_angstrom": 5.7, "bonds": "Si at 1.72, Si at 1.73, Si at 1.80 Å"}]}], "other_minima": [{"uncorrected_energy_over_this_in_hse06_ev": 0.11, "unpaired_electrons": 0}], "unpaired_electrons_tried_in_either_method": [0, 2], "starts": {"HSE06": 2, "r²SCAN": 25}, "largest_force_ev_per_angstrom": 0.016, "relaxed_positions_of_atoms_that_moved_over_0.15_angstrom": {"N10": [3.67, 3.64, 5.28], "N34": [3.01, 6.19, 1.6], "O46": [4.94, 2.6, 7.46], "O57": [1.51, 6.87, 8.07], "O58": [2.53, 6.79, 5.84], "O62": [3.83, 7.73, 3.77], "Si93": [2.53, 5.01, 5.1], "Si104": [3.07, 6.21, 3.32], "F110": [1.52, 8.62, 3.38]}}]}